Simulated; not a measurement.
{"formula": "BaMg2PdGa", "space_group": "P4/mmm", "property": "orbital make-up of the electronic states", "method": {"name": "r²SCAN, with Löwdin's projections of the states", "program": "our DFT code", "known_error": "In our tests on 61 crystals, our DFT code and VASP agreed within 0.05 eV on a centre and 1 point on a share nine times in ten, but another choice of orbitals often changes a share by 10 to 60% of itself, and typically moves a centre by 0.1 eV, or by 0.3 for an early metal's d and 0.7 for a metal's p."}, "notes": ["Our DFT code projects the states on free atoms' orbitals, made orthogonal by Löwdin's method, and our own script averages over energy, so counts and shares are approximate.", "A shell's centre is the mean energy of the middle 80% of its filled states, over all its element's atoms, and its marks are the means around their 10% and 90% points. Its count includes its share of the bonds, so a formally empty shell has one too.", "Energies are from the Fermi level, and states are counted down to −12 eV, or −17 for Ba 5p, Ga 4s and Ga 4p. A shell may have gaps between its marks, so its centre is a mean and needn't be a level. Weight in a distant band can pull a mark far out, and the centre too.", "Densities of states are of both spins, and are converged to about 5%, except beside narrow peaks and in dips. Those at the Fermi level are averaged over about 0.1 eV, so beside a steep edge they take in its tail.", "The rest of the states lies in shells that aren't named, such as most elements' outer s, or in no orbital, as between the atoms. Most metals' empty p shells aren't projected on, so their neighbours' counts and shares take in part of that weight.", "The empty d shell of Ba is projected on for the shares, and not for the counts.", "The d shell of Ba is wide enough to take in part of the neighbours' states, so its weight at the Fermi level can be too high.", "These states are calculated without spin–orbit coupling, which would split Ba 5p.", "The remaining notes are on the crystal's structure and ground state.", "r²SCAN can give a metal moments that are too large, or that the real one lacks, and can choose the wrong order."], "values": {"filled_shells": {"Ba 5p": {"electrons_per_atom": 6.0, "centre_eV": -14.13, "lower_mark_eV": -14.3, "upper_mark_eV": -14.0}, "Pd 4d": {"electrons_per_atom": 9.5, "centre_eV": -3.84, "lower_mark_eV": -4.4, "upper_mark_eV": -3.3}, "Ga 4s": {"electrons_per_atom": 1.5, "centre_eV": -6.19, "lower_mark_eV": -7.3, "upper_mark_eV": -2.8}, "Ga 4p": {"electrons_per_atom": 2.9, "centre_eV": -2.07, "lower_mark_eV": -4.5, "upper_mark_eV": -0.5}}, "states_at_the_fermi_level_per_eV_per_atom": 0.31, "mean_states_per_eV_per_atom_in_ranges_from_the_fermi_level": {"−1.5 to 0 eV": 0.42, "−0.3 to 0 eV": 0.32, "0 to 0.3 eV": 0.43, "0 to 1.5 eV": 0.43}, "shares_at_the_fermi_level_percent": {"Ba 5d": 40, "Ga 4p": 27, "Pd 4d": 9, "Ga 4s": 1, "the rest": 23}, "states_at_the_fermi_level_per_eV_per_atom_of_its_element": {"Ba 5d": 0.62, "Pd 4d": 0.14, "Ga 4s": 0.017, "Ga 4p": 0.42}}, "structure": {"cell": {"a": 5.104, "c": 4.916}, "sites": [["Ba", "1a", 0, 0, 0], ["Mg", "2e", 0, 0.5, 0.5], ["Pd", "1d", 0.5, 0.5, 0.5], ["Ga", "1c", 0.5, 0.5, 0]], "relaxed_in": "r²SCAN", "starting_structure": "a calculated one from the Alexandria database"}, "ground_state": {"method": "r²SCAN", "program": "our DFT code", "energy_above_hull_meV_per_atom": 99, "magnetic_order": "ferromagnetic"}, "notes_on_the_results": {"notes": ["Within 1.5 eV of the Fermi level the density of states, per eV and atom and averaged over about 0.1 eV, is highest (0.54) at −0.85 eV. Within 1.5 eV of the Fermi level it is lowest (0.27) at −0.05 eV."]}, "run_times": {"this_property": ["Our DFT code, r²SCAN single point with density of states, 4 runs (5 atoms, 7×7×7 k-mesh, 2,366-point k-mesh for the density of states, spin-polarised): 14 to 40 s each on 16 vCPUs, summing to 1.9 min.", "Of these, the runs added for the analysis of the shells (methods run: r²SCAN) used 19 vCPU-minutes.", "Of these, the runs added for the analysis of the Fermi level (methods run: r²SCAN) used 11 vCPU-minutes.", "A calculation may also rest on runs that weren't added for it."]}}